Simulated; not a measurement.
{"formula": "Y6IrTe5", "space_group": "C2/m", "property": "Mössbauer parameters", "of": {"nucleus": "193Ir"}, "method": {"name": "r²SCAN+rVV10", "program": "our DFT code", "known_error": "These runs use our DFT code's usual PAW data, as the ground state did."}, "notes": ["The hyperfine field rests on the calculated magnetic order, leaves out its orbital and dipolar parts, which can be as large, and isn't given as a value. It has hardly been tested at this nucleus, and may be several times off.", "Spin–orbit coupling is left out, which can move the gradients at and beside Ir and Te. In our tests it moved some heavy elements' by next to nothing, and Bi's in Bi₂Se₃ by over half.", "The gradients are those of the magnetic state, whose order, uneven filling of the orbitals or slight distortion can give a site a gradient or an asymmetry that the structure's symmetry forbids."], "caution": "The crystal's structure or ground state is in some doubt; see the notes after the results.", "structure": {"cell": {"a": 7.566, "b": 13.061, "c": 7.513, "beta": 109.52}, "sites": [["Y", "4i", 0.2156, 0, 0.7699], ["Y", "8j", 0.2197, 0.1475, 0.2219], ["Ir", "2a", 0, 0, 0], ["Te", "2d", 0, 0.5, 0.5], ["Te", "4g", 0, 0.3359, 0], ["Te", "4h", 0, 0.1796, 0.5]], "relaxed_in": "r²SCAN+rVV10", "starting_structure": "a guess, made by putting other elements into another crystal's structure, and relaxing or resizing it with learned potentials"}, "values": {"sites": {"Ir": {"isomer_shift_mm_per_s": 3.29, "quadrupole_splitting_mm_per_s": 1.93, "Vzz_1e21_V_per_m2": 12.5, "asymmetry": 0.04, "Vzz_axis": "at 45° to its shortest bond (to Y)", "contact_hyperfine_field_T": null}}}, "ground_state": {"method": "r²SCAN+rVV10", "program": "our DFT code", "energy_above_hull_meV_per_atom": 0, "magnetic_order": "ferromagnetic", "kind_of_order_is_decided_in_this_method": false}, "repeats": [{"of": "a Mössbauer calculation", "report": ["Where the record gives no value, any figure that this repeat has for it isn't a value either.", "Mössbauer parameters of ¹⁹³Ir, by VASP in r²SCAN+rVV10, for the crystal at rest. Every atom is held where it was in our DFT code's calculation of the quadrupole splitting.", "Ir: quadrupole splitting +2.08 mm/s, from Vzz = +13.5 at 45° to its shortest bond (to Y) and η = 0.01.", "Vzz is in 10²¹ V/m², and the splitting is for Q = +751 mb.", "Spin–orbit coupling is left out, which can move the gradients at and beside Ir and Te.", "By ABINIT in r²SCAN, with every atom held where it was in our DFT code's calculation, the isomer shift of ¹⁹³Ir is +3.11 mm/s at Ir. ABINIT freezes the core electrons, so it has a straight-line calibration of its own, which misses 7 measured sites by 0.18 mm/s on average.", "ABINIT's shift is for our DFT code's structure, and comes from a line of its own, fitted to nearly the same measured crystals. It leaves out the dispersion correction. The number of sites follows from the structure, which the repeat holds, so it isn't checked.", "In our repeats of about 150 crystals, VASP's gradients of over 10²¹ V/m² at Os to Hg differed in size from those of our DFT code by a median 19%, and were the larger four times in five."]}], "notes_on_the_results": {"notes": ["The parameters are for atoms at rest. Velocities are for the γ ray of 73 keV. The splitting has the sign of eQVzz, for the ground level's tabulated quadrupole moment Q of +751 mb (Stone, IAEA, INDC(NDS)-0833, 2021).", "At Ir the calculation gives a contact hyperfine field of −27.7 T, counted as positive along the crystal's net spin moment.", "By Löwdin's projections in our DFT code, Ir's d orbitals hold 7.96 electrons, and dxy + dx²−y² − (dxz + dyz)/2 − dz² is −0.01, with z along the axis of Vzz. These counts move charge from anions to cations, so they compare only between sites with like neighbours, and to about 0.03 electron. A positive imbalance makes Vzz more positive, but uneven p orbitals, which aren't counted, often outweigh it.", "The isomer shift is against Ir metal, from the density at the nucleus by a straight line that is fitted to the measured shifts of 7 sites. So few sites make the known error itself unsure, and five of them are complex ions, which we calculated in salts of our own choice.", "The remaining notes are on the crystal's structure and ground state.", "The magnetic order is undecided, since the lowest states are too close to rank with confidence. DFT often gives a metal weak moments that the real one lacks, so this one's may not be real."]}, "run_times": {"this_property": ["Our DFT code, r²SCAN+rVV10 single point with electric field gradients (12 atoms, 576 k-points, spin-polarised): 3.4 min on 16 vCPUs (Intel Xeon).", "Our DFT code, r²SCAN+rVV10 single point with electric field gradients on a coarser k-mesh as a check (12 atoms, 294 k-points, spin-polarised): 61 s on 16 vCPUs (Intel Xeon).", "Our DFT code, r²SCAN+rVV10 single point (12 atoms, 294 k-points, spin-polarised): 80 s on 16 vCPUs (AMD EPYC).", "Together these used 92 vCPU-minutes."]}}